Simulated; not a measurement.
{"formula": "Cs2NaFeCl6", "space_group": "Fm-3m", "property": "relaxed structure and ground state", "method": {"name": "r²SCAN", "program": "dft", "in_general": "The crystal is relaxed with density functional theory in a plane-wave PAW code, using r²SCAN, a meta-GGA functional, with spin. DFT starts from a learned potential's guess (PET-MAD or PET-OMat) where that lies near the starting structure, and from the starting structure too where the guess goes far. A few collinear magnetic orders are tried wherever a moment survives, and the relaxation keeps the starting symmetry unless such an order lowers it. All this is at 0 K, for perfectly ordered crystals, without zero-point energy, spin–orbit coupling, a Hubbard U or long-range dispersion forces."}, "structure": {"cell": {"a": 10.363}, "sites": [["Cs", "8c", 0.25, 0.25, 0.25], ["Na", "4a", 0, 0, 0], ["Fe", "4b", 0.5, 0.5, 0.5], ["Cl", "24e", 0.2682, 0, 0]], "relaxed_in": "r²SCAN", "starting_structure": "a measured one from the Crystallography Open Database", "before_relaxation": {"space_group": "Fm-3m", "cell": {"a": 10.34}, "sites": [["Cs", "8c", 0.25, 0.25, 0.25], ["Na", "4a", 0, 0, 0], ["Fe", "4b", 0.5, 0.5, 0.5], ["Cl", "24e", 0.2696, 0, 0]]}}, "values": {"volume_Å3_per_atom": 27.83, "density_g_per_cm3": 3.33, "formation_energy_eV_per_atom": -1.847, "cohesive_energy_eV_per_atom": 3.34, "band_gap_eV": 1.68, "least_direct_gap_eV": 1.68, "magnetic_order": "antiferromagnetic", "net_spin_moment_μB_per_formula_unit": 0.0, "largest_atomic_spin_moment_μB": 4.01}, "measured": ["Measured at 300 K: a = 10.340 Å (Wei et al., Journal of Materials Chemistry C, 2017; COD 7236989). The relaxed volume is 0.7% larger. In the measured cell, the relaxed fractional coordinates put every atom within 0.02 Å of its measured place."], "notes_on_the_results": {"notes": ["Relaxed Cs₂NaFeCl₆: space group Fm-3m, 10 atoms in the primitive cell, 27.83 Å³ per atom, 3.33 g/cm³", "Neighbours: Cs has 12 Cl at 3.67 Å [CsCl₁₂ cuboctahedron]. Na has 6 Cl at 2.78 Å [NaCl₆ octahedron]. Fe has 6 Cl at 2.40 Å [FeCl₆ octahedron]. Cl has 1 Fe at 2.40 Å, 1 Na at 2.78 Å and 4 Cs at 3.67 Å.", "Formation energy: −1.847 eV per atom, from bcc Cs (space group Im-3m), bcc Na (space group Im-3m), ferromagnetic bcc Fe (space group Im-3m) and Cl₂ molecules.", "Magnetism: antiferromagnetic, with no net moment. Spins are opposed in 2/3 of the Fe–Fe pairs at 7.33 Å and in none at 10.36 Å. The spins form alternating (100) layers, 5.2 Å apart. The moments within atomic spheres, whose radii are about 0.4 of each atom's shortest bond and so grow with it, are Fe ±4.01, Cl ±0.11 μB. With these spins parallel, the net moment is 5.00 μB per formula unit, which counts the spin outside the spheres too.", "This is the lowest state found from four collinear starts. On the structure relaxed from parallel spins, rougher runs with fewer k-points give the states these energies in meV per Fe, by the share of Fe–Fe pairs that are opposed: this order (2/3 at 7.33 Å), −6.0; half at 7.33 Å, −4.7; parallel, 0; no moments, +2353. With the full k-points, and relaxed only where that promised a gain, this state lies 6.0 meV per Fe below parallel spins. Relaxing this order promised next to no gain, so its structure is the one to which the parallel start relaxed. In the list, the state at +2353 is a metal.", "Band gap (r²SCAN): 1.68 eV, direct. That is in the zone of the magnetic cell, which is twice as large as the crystal's primitive cell and folds its bands."]}, "run_times": {"this_calculation": ["r²SCAN single point, 8 runs: from 5 s (10 atoms, 3×3×3 k-mesh, light settings) to 18 s (10 atoms, 5×5×5 k-mesh, spin-polarised) on 4 vCPUs, summing to 80 s.", "r²SCAN single point (20 atoms, 108 k-points, spin-polarised): 19 s on 16 vCPUs (Intel Xeon).", "r²SCAN relaxation (10 atoms, 3×3×3 k-mesh, spin-polarised, 5 steps): 13 s on 4 vCPUs (Intel Xeon).", "r²SCAN single point with band energies, 2 runs (20 atoms, 108 k-points, spin-polarised): 18 s (bands at 30 k-points) and 18 s (bands at 25 k-points) on 16 vCPUs (AMD EPYC).", "Together these used 21 vCPU-minutes."]}}